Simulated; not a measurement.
{"step": "Al(CH3)2* + TiCl4* → Al(CH3)2Cl* + TiCl3*", "face": "γ-TiAl(110)", "about": "Part of a network of reactions for the thermal atomic layer deposition of TiAl on itself. The slab was cut from the crystal at rev-vdW-DF2's lattice (a = 2.808, c = 4.064 Å), and is 8.4 Å thick, with its lowest 57% of atoms held and Al outermost. Its indices are those of the usual four-atom cell, whose a is √2 times that one. In rev-vdW-DF2 it had the lowest surface energy, by only 1 to 3%, of 8 endings of 5 low-index faces that aren't polar, each in its smallest cell, at chemical potentials midway between those of the film's equilibria with its two neighbouring solids. In rev-vdW-DF2's tests of this slab with Cl, CO and an adatom, a finer k-mesh than the energies' moved an energy of adsorption by up to 0.02 eV (1.3%), a wider cell (where the site was the same) by 0.02 eV (1.4%), and more held layers by 0.09 eV (6.0%), where the percentages are of those energies' mean size. The film is taken to be this form of the crystal, though it may grow in another, or be amorphous. The clean slab has no moment in rev-vdW-DF2, but r²SCAN+rVV10 has a magnetic state that is 5 meV an atom lower, which isn't used.", "method": "Plane-wave PAW DFT in our DFT code. rev-vdW-DF2 made the structures and vibrations, from starts that learned potentials proposed, and r²SCAN+rVV10, optB88-vdW and RPBE are single points on those structures. optB88-vdW is close kin to rev-vdW-DF2, so their agreement shows little, and RPBE has no dispersion, so it binds large fragments too weakly. A star marks what is adsorbed. Each fragment is alone in its cell on a clean face, where a film that grows is crowded and rough. Energies are electronic, with no zero-point energy unless they say so. The slab is Al48Ti36, with its lowest 48 atoms held, in a cell of 1.37 nm² by 25 Å, with a dipole correction. Its k-mesh is 2×2 shifted for structures and 3×3 for energies, which are extrapolated from a Gaussian smearing of 0.2 eV. Each energy had a search for lower electronic states. rev-vdW-DF2's also tested for a magnet, and the other methods have spin only where it found one. Wavenumbers are with the slab held still, so by the reduced mass the stretch of a bond to one of its atoms is too low, by up to about half where that atom is much the lighter. Reactants and products are each at their lowest found, and apart, from runs that aren't among those timed here. For a metal complex that any cycle doses, a whole silane, H2, O2, O3 and N2O, that is only among the forms in which it lands from the gas. Atoms count as bonded within 1.22 times the sum of their covalent radii plus 0.1 Å, and hollows of different stacking aren't told apart.", "search": "The learned potential PET-MAD began 18 scans and 40 guesses with the bonds half made, and refined the lowest, which it also tried at 24 other places. Another learned potential climbed from 32 copies of the lowest tops. DFT tried 2 of the lowest paths, and a lower one may exist. Moves between sites and conformers are taken to be faster than the step. One calculator jumped between all these structures, which is the likely cause of any warning on its trajectory's energy.", "known_errors": ["Against 15 barriers of small molecules on Ru, Rh, Ir and NiAl, derived from measurements (three are those of functionals that match molecular beams, one of them RPBE), the mean absolute error was 0.41 eV (46% of the mean size) in rev-vdW-DF2, 0.50 (55%) in r²SCAN+rVV10, 0.35 (39%) in optB88-vdW and 0.16 (18%) in RPBE. On average rev-vdW-DF2 put the 7 from the gas 0.56 eV (77%) too low, the 5 splittings on the surface 0.29 eV (31%) too low and the 3 recombinations 0.28 eV (22%) too high. In rev-vdW-DF2, 29 differences between them of over 0.2 eV (0.87 on average) were 58% off, and 86% had the right sign. So rev-vdW-DF2 missed our pass mark (0.2 eV and 25%, with differences under 50% off and 85% right in sign). RPBE met it. Trends between faces are barely tested. No measured case had a halogen, a precursor or a large ligand, or was on Mo or a silicide.", "In all 26 whole reactions that were checked against tabulated enthalpies (of metal halides, carbonyls and RuO₄), all four methods put the way from the gaseous precursor to the film too far uphill, by a mean 1.6 to 1.9 eV a molecule (47% to 57% of the mean size). Their spread doesn't show this error, and how it's shared among the steps is unknown.", "A random 162 steps were searched again on PET-MAD alone, about three times as hard and from another seed. In rev-vdW-DF2 its top was over 0.1 eV lower (about 14% of a typical barrier) in 24, and that much higher in 11. Only 10 of the lower ones were converged saddles that lead to the products, and those were at most 0.5 eV lower.", "As a test of the program alone, VASP made r²SCAN+rVV10 single points on the same structures for 1099 steps of smaller fragments without spin. Its barriers differed from our DFT code's by a mean 0.004 eV (0.6% of their mean size), and by at most 0.03."], "outcome": "On the lowest proposed path DFT couldn't converge this step's saddle, so the barrier is only an estimate, which may be too high or too low. The top is no stationary point: DFT relaxed it with its reacting coordinates held where PET-MAD's path was highest, and with springs on any other bond within the adsorbate that was about to part. ", "reaction_energy_eV": {"rev-vdW-DF2": 0.09, "r²SCAN+rVV10": 0.07, "optB88-vdW": 0.11, "RPBE": -0.02, "range": "0.13 eV, of values near zero (0.04 eV without RPBE)", "signs": "too near zero to tell"}, "in_rev-vdW-DF2": {"apart": {"Al(CH3)2*": "Al to 4 Al and 1 Ti", "TiCl4*": "Ti to 4 Al and 1 Ti; Cl to 1 Al (×4)", "Al(CH3)2Cl*": "Al to 4 Al and 1 Ti; C to 1 Al; Cl to 1 Al", "TiCl3*": "Ti to 4 Al and 1 Ti; Cl to 1 Al (×3)"}, "at_the_top": {"bonds_to_the_slab_Å": {"Al1–Al(s)": [2.63, 2.69], "Al1–Ti(s)": [2.9], "C6–Al(s)": [2.27], "Ti10–Ti(s)": [2.67], "Ti10–Al(s)": [2.85, 2.9, 2.93, 3.02], "Cl12–Al(s)": [2.39], "Cl13–Al(s)": [2.4], "Cl14–Al(s)": [2.5]}, "own_bonds_Å": {"Al1–C2": 2.03, "Al1–C6": 2.14, "Al1–Cl11": 2.25, "Ti10–Cl12": 2.41, "Ti10–Cl13": 2.4, "Ti10–Cl14": 2.34}, "bader_charge_e": -1.9, "bader_charges_e": {"Al1": 1.58, "C2": -0.75, "C6": -0.89, "Ti10": 1.16, "Cl11": -0.82, "Cl12": -0.75, "Cl13": -0.76, "Cl14": -0.72}, "work_function_eV": {"clean": 4.29, "with_it": 4.59}, "d_band_centre_of_the_bonded_atoms_when_clean_eV": 1.13, "moment_of_the_cell_μB": 0.18, "largest_move_of_a_slab_atom_Å": 0.19, "wavenumbers_cm-1": "34i 53 60 68 78 97 98 106 113 125 128 134 150 153 164 170 179 180 224 275 279 290 343 381 412 514 532 594 631 679 1182 1198 1375 1381 1393 1396 2890 2899 2937 2952 2998 3004", "structure_Å": "Al1 0.00 0.00 1.59; C2 0.96 1.49 2.57; H3 0.40 2.44 2.54; H4 2.02 1.74 2.39; H5 0.94 1.13 3.62; C6 1.08 -1.67 2.38; H7 0.51 -2.62 2.36; H8 0.83 -1.18 3.34; H9 2.15 -1.90 2.50; Ti10 -4.54 -2.95 1.49; Cl11 -1.95 -0.24 2.70; Cl12 -6.08 -4.55 2.42; Cl13 -2.65 -4.05 2.48; Cl14 -5.73 -1.17 2.42; Ti(s) -0.36 -0.08 -1.28; Al(s) 1.68 1.36 0.00; Al(s) 1.63 -1.52 0.19; Ti(s) -4.48 -2.90 -1.18; Al(s) -6.61 -4.31 0.10; Al(s) -2.33 -4.28 0.11; Al(s) -6.59 -1.47 0.09; Al(s) -2.36 -1.47 0.00"}}, "doubts": ["Some of these results are doubtful; see the notes after them."], "notes_on_the_results": {"doubts": ["TiCl3* has a moment, but r²SCAN+rVV10 would make the whole slab a magnet. So that method ran without spin, and its energy includes rev-vdW-DF2's change with spin, of -0.01 eV.", "TiCl3* has a moment in RPBE that differs from rev-vdW-DF2's by over 2 μB, so that energy may include the slab's own magnetism.", "The top has a moment, but r²SCAN+rVV10 would make the whole slab a magnet. So that method ran without spin, and its energy includes rev-vdW-DF2's change with spin, of -0.00 eV.", "The top has a moment in RPBE that differs from rev-vdW-DF2's by over 2 μB, so that energy may include the slab's own magnetism."]}, "run_times": ["a search for a fragment's poses with the learned potential PET-MAD (93 atoms): 303 s on 16 vCPUs (AMD EPYC).", "a search for a step's saddles with the learned potential PET-MAD (98 atoms): 2,069 s on 16 vCPUs (AMD EPYC).", "rev-vdW-DF2 search for a saddle and its ends in our DFT code, with the learned potential PET-MAD choosing the steps, 2 runs (98 atoms): 1,338 to 7,412 s each on 16 vCPUs (Intel Xeon).", "rev-vdW-DF2 relaxation of a slab in our DFT code (84 atoms): 24 s on 16 vCPUs (AMD EPYC).", "rev-vdW-DF2 single point on a slab in our DFT code, with a search for lower electronic states, 4 runs (84 to 98 atoms): 22 to 534 s each on 16 vCPUs (AMD EPYC).", "r²SCAN+rVV10 single point on a slab in our DFT code, with a search for lower electronic states, 2 runs (84 to 98 atoms): 85 to 143 s each on 16 vCPUs (AMD EPYC).", "optB88-vdW single point on a slab in our DFT code, with a search for lower electronic states, 2 runs (84 to 98 atoms): 35 to 307 s each on 16 vCPUs (AMD EPYC).", "RPBE single point on a slab in our DFT code, with a search for lower electronic states, 2 runs (84 to 98 atoms): 26 to 529 s each on 16 vCPUs (AMD EPYC).", "searches for saddles and their ends with a learned potential, and not DFT (98 atoms): 10 s on one shared H100.", "rev-vdW-DF2 force constants of an adsorbate by finite differences in our DFT code, 3 runs (98 atoms): 883 to 1,613 s each on 16 vCPUs (AMD EPYC, Intel Xeon)."]}